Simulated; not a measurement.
{"formula": "Sc3MnAl3Si2", "space_group": "P-62m", "property": "pair of antisites", "of": {"defect": "Al and Mn on each other's sites", "charge": 0}, "method": {"name": "r²SCAN supercell, relaxed in a fixed cell", "program": "dft", "known_error": "It wasn't checked against measurement; in our tests larger cells changed it by up to 0.52 eV, and may change it by more where the two atoms aren't neighbours or leave their sites."}, "notes": ["Two nearby atoms of unlike elements, from among Al, Mn, Sc and Si, were exchanged in an antiferromagnetic supercell of 54 atoms that repeats every 10.4 Å, and all atoms were relaxed in the fixed cell.", "The remaining notes are on the crystal's structure and ground state.", "r²SCAN can give a metal moments that are too large, or that the real one lacks, and can choose the wrong order."], "structure": {"cell": {"a": 6.634, "c": 4.022}, "sites": [["Sc", "3f", 0.4191, 0, 0], ["Mn", "1a", 0, 0, 0], ["Al", "3g", 0.758, 0, 0.5], ["Si", "2d", "1/3", "2/3", 0.5]], "relaxed_in": "r²SCAN", "starting_structure": "a calculated one from the Open Quantum Materials Database"}, "values": {"energy_to_exchange_two_nearby_atoms_eV": 0.97}, "ground_state": {"method": "r²SCAN", "program": "dft", "energy_above_hull_meV_per_atom": 0, "magnetic_order": "antiferromagnetic"}, "notes_on_the_results": {"notes": ["The cheapest pair is Al–Mn (2.57 Å), whose exchange takes 0.97 eV.", "The mean distance to the atoms that were nearest to each site goes from 2.64 to 2.59 Å with Mn on Al's site (3 Al, 1 Mn and 2 Si, which end at 2.48 to 2.75 Å) and from 2.64 to 2.70 Å with Al on Mn's site (3 Sc, 1 Mn and 5 Al, which end at 2.55 to 2.89 Å).", "The exchanged atoms' moments: Mn +3.2 μB, against +2.9 on its own site. Each is counted in a sphere whose size follows the atom's shortest bond, so part of a change can come from that.", "A learned potential (PET-OMat) gave DFT its first guesses, and found no other low minimum by pushing the atoms around this pair, leaving aside any in which it goes back. Also relaxed: Al–Si (2.57 Å), 0.01 eV higher. Further pairs were relaxed only with that potential, which puts Mn–Si (4.33 Å), Al–Sc (3.02 Å), Al–Sc (3.14 Å) and 2 more higher, though it can misrank them."]}, "run_times": {"this_property": ["The learned potential PET-OMat, relaxations of a supercell with an antisite pair (54 atoms, 7 defect positions): 29 s on 16 vCPUs (Intel Xeon).", "r²SCAN relaxation in a fixed cell, 3 runs (54 atoms, 3×3×3 k-mesh, spin-polarised): from 85 s (6 steps) to 2.8 min (4 steps) on 16 vCPUs, summing to 7.0 min.", "r²SCAN single point, 4 runs (spin-polarised): from 92 s (54 atoms, 3×3×3 k-mesh) to 11 min (54 atoms, 175 k-points) on 16 vCPUs, summing to 21 min.", "r²SCAN single point (18 atoms, 81 k-points, spin-polarised): 25 s on 4 vCPUs (Intel Xeon).", "Together these used 7.5 vCPU-hours.", "Its runs, timed or not, include those on the perfect crystal."]}}